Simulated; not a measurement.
{"formula": "Cs2TlAgBr6", "space_group": "Fm-3m", "property": "a U for most anions' p and metals' d shells, and the gap", "method": {"name": "ACBN0, starting from the crystal as relaxed in HSE06", "program": "Octopus 16.4; Quantum ESPRESSO 7.5", "run_in": "PBEsol+U by ACBN0", "as_run": ["Octopus calculated a U, less its J, for each shell below, from its own orbitals and occupations by ACBN0, self-consistently in PBEsol, without spin or spin–orbit coupling and with no atom moved."], "by_quantity": ["band gap: PBEsol with ACBN0's U's"], "in_general": "ACBN0 gives most anions' p shells and most metals' filled or filling d shells a U, from their Hartree–Fock energy, self-consistently in PBEsol without spin–orbit coupling. Its orbitals aren't orthogonalised, which can change gaps by 1 eV. A magnet starts from its ground state's order, and its orbitals' states aren't searched. On 67 crystals, four magnetic, our tests missed measured gaps by 0.5 eV on average, and by up to 2.4. Octopus calculates the U's and the bands, and Quantum ESPRESSO checks the gap with the same U's. Our own scripts read the gaps from them."}, "notes": ["Octopus calculated a U, less its J, for each shell below, from its own orbitals and occupations by ACBN0, self-consistently in PBEsol, without spin or spin–orbit coupling and with no atom moved.", "Hubbard U: Ag 4d 5.09, Tl 5d 13.28 and Br 4p 4.36 eV. No other shell gets one. A state counts towards a U by its share on that shell, so the U is smaller, often by half, where the shell's band mixes with another.", "The band edges were sought on the k-mesh, and at the ground state's own edges and nearest valleys."], "caution": "Some of these results are doubtful; see the notes after them.", "structure": {"cell": {"a": 11.228}, "sites": [["Cs", "8c", 0.25, 0.25, 0.25], ["Tl", "4a", 0, 0, 0], ["Ag", "4b", 0.5, 0.5, 0.5], ["Br", "24e", 0.2464, 0, 0]], "relaxed_in": "HSE06", "starting_structure": "a calculated one from the Materials Project"}, "values": {"band_gap_by_ACBN0_in_eV": 0, "mean_U_of_the_most_electronegative_anion's_p_shell_by_ACBN0_in_eV": null}, "notes_on_the_results": {"notes": ["Warning: the run was set up for an insulator, so the U's of this metallic state are not settled.", "Band gap: those U's give none (Quantum ESPRESSO, which checks it, gives none)."], "on_the_method": {"caveats": ["Warning: the run was set up for an insulator, so the U's of this metallic state are not settled."]}}, "run_times": {"this_calculation": ["Octopus, PBEsol ACBN0 self-consistent DFT+U ground state with a second run without U (10 atoms, 2×2×2 k-mesh, 48×48×48 real-space grid): 57 min on 16 vCPUs (AMD EPYC)."]}}